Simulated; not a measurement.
{"formula": "Ac2MgCoO6", "space_group": "Fm-3m", "property": "relaxed structure and formation energy", "method": {"name": "r²SCAN+U (U = 2.3 eV on Co)", "program": "dft", "known_error": "On oxides and halides with a U in our tests, it missed measured formation enthalpies by 0.03 eV per atom and volumes by 1% on average."}, "notes": ["A learned potential took the relaxation's first steps, and DFT finished it. No distortion of lower symmetry was looked for, except any that an order of spins or orbitals brings, so the crystal may be unstable against one.", "The values with spin–orbit coupling rest on a further run, with no atom moved and the spins started along c. All the others leave it out.", "The hull is built from a list of measured and predicted phases of these elements, in the same method. Most of those were relaxed by a learned potential and then loosely by DFT, which in a few left the potential's cell as it was.", "The energies of the metals with a U, and of O₂, F₂ and Cl₂, each have a shift that is fitted to measured formation enthalpies.", "The formation energy is relative to hcp Mg, Co's fitted energy, fcc Ac and O₂'s fitted energy.", "Our list of phases has no other structure of this formula, so none was compared.", "Actinium has no stable isotope, so this crystal is radioactive.", "Its gap is called direct or indirect in the zone of the magnetic cell, which is twice as large as the crystal's primitive cell and folds its bands.", "In our tests on oxides, the gap in r²SCAN with a U missed measured ones by 0.5 eV on average, and was about as often too wide as too narrow.", "With spin–orbit coupling a gap in r²SCAN+U is usually too narrow, so it needn't be nearer the real one than the gap without.", "r²SCAN+U can choose the wrong magnetic order, or give one to a crystal that really has none."], "caution": "Some of these results are doubtful; see the notes after them.", "structure": {"cell": {"a": 7.825}, "sites": [["Mg", "4a", 0, 0, 0], ["Co", "4b", 0.5, 0.5, 0.5], ["Ac", "8c", 0.25, 0.25, 0.25], ["O", "24e", 0.2597, 0, 0]], "relaxed_in": "r²SCAN+U (U = 2.3 eV on Co)", "before_relaxation": {"source": "a calculated one from the Alexandria database", "space_group": "Fm-3m", "cell": {"a": 7.874}, "sites": [["Mg", "4a", 0, 0, 0], ["Co", "4b", 0.5, 0.5, 0.5], ["Ac", "8c", 0.25, 0.25, 0.25], ["O", "24e", 0.2594, 0, 0]]}}, "values": {"formation_energy_eV_per_atom": -2.882, "energy_above_hull_meV_per_atom": 0, "band_gap_eV": 1.82, "gap_is_direct": false, "least_direct_gap_eV": 1.84, "density_g_per_cm3": 8.78, "volume_Å3_per_atom": 11.98, "magnetic_order": "antiferromagnetic", "kind_of_order_is_decided_in_this_method": true, "net_moment_μB_per_formula_unit": 0.0, "formation_energy_with_spin_orbit_eV_per_atom": -2.877, "band_gap_with_spin_orbit_eV": 1.71, "dimensions_of_bonding": 3, "is_polar": false, "nearest_neighbours_Å": {"Co–O": 1.88, "Mg–O": 2.03, "Ac–O": 2.77}, "neighbours": {"Mg": "6 O at 2.03 Å [MgO₆ octahedron]", "Co": "6 O at 1.88 Å [CoO₆ octahedron]", "Ac": "12 O at 2.77 Å [AcO₁₂ cuboctahedron]", "O": "1 Co at 1.88 Å, 1 Mg at 2.03 Å and 4 Ac at 2.77 Å"}, "shortest_distances_of_other_pairs_Å": {"Mg–Ac": 3.39, "Co–Ac": 3.39, "Mg–Co": 3.91, "Ac–Ac": 3.91}, "lowest_mixture_of_other_formulas": [{"formula": "Ac3MgCo2O9", "space_group": "P-3m1", "share_of_atoms": 0.75, "formation_energy_eV_per_atom": -2.758, "structure_is_from": "Alexandria"}, {"formula": "Ac2O2(O2)", "space_group": "C2/m", "share_of_atoms": 0.15, "formation_energy_eV_per_atom": -3.186, "structure_is_by_analogy": true}, {"formula": "MgO", "space_group": "Fm-3m", "share_of_atoms": 0.1, "formation_energy_eV_per_atom": -3.047, "structure_is_from": "the Materials Project"}], "energy_above_that_mixture_meV_per_atom": -31}, "notes_on_the_results": {"notes": ["Through its 6 O, Mg shares faces with 8 Ac, and corners with 6 Co. Through its 6 O, Co shares faces with 8 Ac, and corners with 6 Mg. Through its 12 O, Ac shares faces with 4 Mg, 4 Co and 6 Ac, and corners with 12 Ac.", "The relaxed crystal is itself among the listed phases, one from Alexandria.", "Occupations of the d shells' natural orbitals, out of 1 for each spin, with U = 2.3 eV on Co: Co, majority 1.00 × 3, 0.53 × 2 and minority 0.99 × 2, 0.41 × 2, 0.19.", "The electrons with a U may settle in several states, and this is the lowest that a search found in this cell. The orbitals with a U have less symmetry than the starting structure, and the atoms were free to follow."]}, "run_times": {"relaxation_and_ground_state": ["The learned potential PET-OMat, first guess at the structure, which DFT may not use (10 atoms): 9 s on 4 vCPUs (AMD EPYC).", "r²SCAN+U single point, 14 runs: from 9 s (10 atoms, 4×4×4 k-mesh, light settings) to 78 s (20 atoms, 32 k-points, spin-polarised, light settings) on 4 vCPUs (Intel Xeon), summing to 7.2 min.", "r²SCAN+U single point, 2 runs (20 atoms, 108 k-points, spin-polarised, light settings): 28 to 49 s each on 16 vCPUs (Intel Xeon).", "r²SCAN+U search for the lowest filling of the orbitals, 2 runs (spin-polarised, light settings): 35 s (20 atoms, 15 k-points) and 5.0 min (10 atoms, 3×3×3 k-mesh) on 4 vCPUs (Intel Xeon).", "r²SCAN+U relaxation, 2 runs (10 atoms, 4×4×4 k-mesh, spin-polarised): 74 s (7 steps) and 99 s (5 steps) on 4 vCPUs (Intel Xeon).", "r²SCAN+U relaxation, 3 runs (spin-polarised, 2 steps): from 20 s (10 atoms, 7×7×7 k-mesh) to 3.4 min (20 atoms, 200 k-points) on 16 vCPUs (Intel Xeon), summing to 4.1 min.", "r²SCAN+U single point with band energies, 2 runs (20 atoms, 200 k-points, spin-polarised): 54 s (bands at 23 k-points) and 1.8 min (bands at 79 k-points) on 16 vCPUs (Intel Xeon).", "r²SCAN+U single point with band energies (20 atoms, 24 k-points, bands at 12 k-points, spin-polarised): 84 s on 4 vCPUs (Intel Xeon).", "r²SCAN+U+SOC single point with band energies, 2 runs (20 atoms, 24 k-points): 4.3 min (bands at 12 k-points) and 15 min (with a search for the band edges over many further k-points) on 16 vCPUs (Intel Xeon).", "Together these used 8.5 vCPU-hours."]}}